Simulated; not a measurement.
{"formula": "EuI2", "space_group": "Pnma", "property": "magnetic ground state among collinear orders", "method": {"name": "r²SCAN+rVV10", "program": "dft", "known_error": "On compounds whose moments are Eu's in our tests, it told rightly whether a magnet has a net moment or is an antiferromagnet in 40 of 65, gave a net moment to 25 of the 51 antiferromagnets, and gave moments to all 6 that have no magnetic order."}, "notes": ["The moments are spins alone, and a site's is that within a sphere whose radius is about 0.4 of its atom's shortest bond.", "A label such as I1 counts that element's sites, in the structure's order.", "The values with spin–orbit coupling rest on a further run, with no atom moved and the spins started along c. All the others leave it out.", "r²SCAN can make the volume of a compound of divalent Eu 5% too small.", "r²SCAN puts europium's filled 4f states too high, so the real gap may be much wider than r²SCAN's.", "With spin–orbit coupling a gap in r²SCAN+rVV10 is usually too narrow, so it needn't be nearer the real one than the gap without."], "caution": "Some of these results are doubtful; see the notes after them.", "values": {"magnetic_order": "ferromagnetic", "kind_of_order_is_decided_in_this_method": true, "net_moment_μB_per_formula_unit": 7.0, "magnetisation_T": 0.67, "site_moments_μB": {"Eu": 6.94, "I1": -0.03, "I2": -0.03}, "with_spin_orbit": {"sizes_of_spin_moments_μB": {"Eu": 6.91}, "net_spin_moment_μB_per_formula_unit": 6.98}, "without_it_on_the_same_k_points": {"sizes_of_spin_moments_μB": {"Eu": 6.94}, "net_spin_moment_μB_per_formula_unit": 7.0}, "list_of_orders": [{"order": "parallel spins", "energy_meV_per_magnetic_atom": 0}, {"order": "spins opposed in none of the Eu–Eu pairs at 5.16 Å, all at 5.31 Å and all at 6.43 Å", "energy_meV_per_magnetic_atom": 1.0}, {"order": "spins opposed in half of the Eu–Eu pairs at 5.16 Å, none at 5.31 Å and half at 6.43 Å", "energy_meV_per_magnetic_atom": 1.0}, {"order": "spins opposed in half of the Eu–Eu pairs at 5.16 Å, half at 5.31 Å and half at 6.43 Å", "energy_meV_per_magnetic_atom": 1.3}]}, "structure": {"cell": {"a": 12.215, "b": 4.789, "c": 8.337}, "sites": [["Eu", "4c", 0.1729, 0.25, 0.129], ["I", "4c", 0.3815, 0.25, 0.8815], ["I", "4c", 0.3938, 0.25, 0.3712]], "relaxed_in": "r²SCAN+rVV10", "starting_structure": "a measured one from the Crystallography Open Database"}, "ground_state": {"method": "r²SCAN+rVV10", "program": "dft", "energy_above_hull_meV_per_atom": 0}, "notes_on_the_results": {"notes": ["By their coarse meshes of k-points, the list's energies can be several meV off.", "The pairs that I bridges at over 140° are Eu–I–Eu at 6.43 Å (143°).", "This is the lowest state found from ten collinear starts. The list's distances and energies, per Eu, are from rougher runs with fewer k-points, on the structure relaxed from parallel spins. With the full k-points, and relaxed only where that promised a gain, the best other state lies 1.0 meV per Eu higher. The list leaves out further states, from +1.7 up."]}}